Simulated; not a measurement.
{"fragment": "SiH2I", "formula": "SiH2I", "covered_by": "Br*, 10 in the cell, or 7.4 a nm²", "face": "Mo₃Si(110)", "about": "Part of a network of reactions for the thermal atomic layer deposition of Mo3Si on itself. The slab was cut from the crystal at rev-vdW-DF2's lattice (a = 4.891 Å), and is 6.7 Å thick, with its lowest 44% of atoms held and Si outermost. In rev-vdW-DF2 it had the lowest surface energy of 15 endings of 5 low-index faces that aren't polar, each in its smallest cell, at chemical potentials midway between those of the film's equilibria with its two neighbouring solids. In rev-vdW-DF2's tests of this slab with Cl, CO and an adatom, a finer k-mesh than the energies' moved an energy of adsorption by up to 0.008 eV (0.5%), a wider cell (where the site was the same) by 0.005 eV (0.3%), and more held layers by 0.05 eV (3.1%), where the percentages are of those energies' mean size.", "method": "Plane-wave PAW DFT in our DFT code. rev-vdW-DF2 made the structures and vibrations, from starts that learned potentials proposed, and r²SCAN+rVV10, optB88-vdW and RPBE are single points on those structures. optB88-vdW is close kin to rev-vdW-DF2, so their agreement shows little. RPBE has no dispersion, so it binds large fragments too weakly, to the slab and to each other. A star marks what is adsorbed. Energies are electronic, with no zero-point energy unless they say so. PET-MAD ran with D3 dispersion. The slab is Mo48Si24, with its lowest 32 atoms held, in a cell of 1.35 nm² by 25 Å, with a dipole correction. Its k-mesh is 2×2 shifted for structures and 3×3 shifted for energies, which are extrapolated from a Gaussian smearing of 0.2 eV. Each energy had a search for lower electronic states. rev-vdW-DF2's also tested for a magnet, and the other methods have spin only where it found one. In a bond or a structure the slab's atoms are marked (s) and the layer's (l), and z is from the slab's highest atom under the layer alone. Atoms count as bonded within 1.22 times the sum of their covalent radii plus 0.1 Å, and hollows of different stacking aren't told apart. Wavenumbers are with the slab held still, so by the reduced mass the stretch of a bond to one of its atoms is too low, by up to about half where that atom is much the lighter. The layer is held still too, so the stretch of a heavy atom's bond to one of its light atoms can be several times too low. The layer's copies are spectators, and whatever the equation names is added to them. Every structure has that same count, which stay whole on the slab but are arranged anew, and its energy is taken against the layer alone, as its own search arranged it, which needn't be the lowest way. What is added can squeeze the spectators into the rest of a small cell, which can cost more than on a wide face at this coverage. Only a metal atom that is added, bare or in a complex, may bond to spectators, and not if one of its ligands is their like. Any other bond to one counts as another species, and so as another step. Whether such a layer would form, or last at a process's temperature, isn't tested here.", "the_layer_alone_in_rev-vdW-DF2": {"copies_by_their_bonds": {"Br to 1 Mo and 1 Si": 6, "Br to 1 Mo": 2, "Br to 1 Si": 2}}, "known_errors": ["Against 9 binding energies of H, O and small molecules on Ru, Rh and Ir, derived from measurements, the mean absolute error was 0.33 eV (29% of the mean size) in rev-vdW-DF2, 0.49 (43%) in r²SCAN+rVV10, 0.33 (29%) in optB88-vdW and 0.29 (25%) in RPBE. In rev-vdW-DF2, all of them were too strong. RPBE's error is mostly that of NH₃ and two alkanes, which it binds too weakly or not at all. In rev-vdW-DF2, 7 differences between them of over 0.2 eV (0.61 on average) were 25% off, and 100% had the right sign. So rev-vdW-DF2 missed our pass mark (0.2 eV and 25%, with differences under 50% off and 85% right in sign). Trends between faces are barely tested. No measured case had a halogen, a precursor or a large ligand, or was on Mo or a compound.", "That check is of clean faces. Among spectators only two values were checked, water's binding among O on Ru and CO's barrier to burning among O on Rh (with 0.44 of a layer, against the measured 0.5), and the mean absolute error was 0.18 eV (20% of the mean size) in rev-vdW-DF2, 0.33 (37%) in r²SCAN+rVV10, 0.18 (21%) in optB88-vdW and 0.27 (30%) in RPBE. These are too few for a pass.", "A lower arrangement may exist. A fragment that is no step's reactant has seldom had such a start.", "Of 161 random states and tops on covered faces, a search twice as long from another seed found one lower by over 0.1 eV for 29 (18%), by 1.12 eV at most, and only a higher one for 25. It found one for 1 of the 2 that had none.", "In 14 random cases with no spin in the narrower cells, VASP's r²SCAN+rVV10 gave the saddles' heights over their two ends within 0.008 eV of this program's on average (1.0% of their mean size), and 0.04 eV at worst."], "search": "The learned potential PET-MAD relaxed 64 starts, and then 32 changes to the lowest. One more had DFT's state on the clean face, held while the spectators settled. Some were set aside, as it bonded to a spectator (15 starts); a spectator rose out of contact with the slab (13 starts). Another learned potential relaxed the lowest again. DFT relaxed 6 of the proposed structures.", "reaction": "SiH4(g) + HI(g) → SiH2I* + 1.5 H2(g)", "its_energy_eV": {"covered": {"rev-vdW-DF2": -0.42, "r²SCAN+rVV10": -0.48, "optB88-vdW": -0.36, "RPBE": 0.77, "range": "1.25 eV, 246% of their mean size (0.12 eV without RPBE)", "signs": "differ, but only by RPBE's"}, "clean": {"rev-vdW-DF2": -2.01, "r²SCAN+rVV10": -1.99, "optB88-vdW": -2.01, "RPBE": -1.2}}, "rise_from_the_clean_face_eV": {"rev-vdW-DF2": 1.59, "r²SCAN+rVV10": 1.51, "optB88-vdW": 1.65, "RPBE": 1.97, "range": "0.46 eV, 27% of their mean size (0.14 eV without RPBE)", "signs": "agree"}, "in_rev-vdW-DF2": {"bonded": "Si to 1 Mo and 1 Si; H to 1 Mo", "bonded_on_the_clean_face": "Si to 1 Mo; I to 1 Mo", "bonds_to_the_slab_Å": {"Si1–Si(s)": [2.31], "Si1–Mo(s)": [2.76], "H2–Mo(s)": [1.89]}, "own_bonds_Å": {"Si1–H2": 1.62, "Si1–H3": 1.48, "Si1–I4": 2.45}, "bader_charge_e": -0.06, "bader_charges_e": {"Si1": 1.56, "H2": -0.57, "H3": -0.61, "I4": -0.44}, "work_function_eV": {"the_layer_alone": 5.41, "with_it": 5.38}, "wavenumbers_cm-1": "24 39 69 182 255 384 491 675 715 1305 1441 2204", "to_the_nearest_spectators_Å": ["H3–Br(l) 2.91", "H2–Br(l) 3.04", "Si1–Br(l) 3.58"], "structure_Å": "Si1 0.00 0.00 1.60; H2 -1.52 -0.25 1.10; H3 0.10 1.46 1.80; I4 0.08 -0.96 3.85; Mo(s) -1.38 -0.16 -0.79; Si(s) 1.13 -1.04 -0.13; Br(l) -0.15 4.35 1.62; Br(l) -4.28 -1.41 1.66; Br(l) -2.85 2.05 2.27"}, "doubts": ["Some of these results are doubtful; see the notes after them."], "notes_on_the_results": {"doubts": ["In rev-vdW-DF2 2 of 5 starts of SiH2I* on the clean face didn't stay as they were. The lowest of those became SiH2* + I*, 0.51 eV below the given state, which may be short-lived."]}, "run_times": ["a search for a fragment's layers with the learned potential PET-MAD (92 atoms): 2,892 s on 16 vCPUs (AMD EPYC).", "anneals by molecular dynamics, and relaxations with a learned potential, and not DFT (82 atoms): 86 s on one shared H100.", "relaxations with a learned potential, and not DFT, 2 runs (82 to 86 atoms): 1 to 2 s each on one shared H100.", "rev-vdW-DF2 relaxation of a slab in our DFT code, 11 runs (82 to 86 atoms): 71 to 156 s each on 16 vCPUs (AMD EPYC, Intel Xeon).", "rev-vdW-DF2 single point on a slab in our DFT code, with a search for lower electronic states, 5 runs (82 to 86 atoms): 21 to 483 s each on 16 vCPUs (AMD EPYC, Intel Xeon).", "a search for a fragment's poses with the learned potential PET-MAD (76 atoms): 168 s on 16 vCPUs (AMD EPYC).", "a search for a fragment's poses among spectators with the learned potential PET-MAD (86 atoms): 553 s on 16 vCPUs (Intel Xeon).", "a search for spectators' places around a held fragment with the learned potential PET-MAD (86 atoms): 121 s on 16 vCPUs (Intel Xeon).", "r²SCAN+rVV10 single point on a slab in our DFT code, with a search for lower electronic states, 2 runs (82 to 86 atoms): 125 to 150 s each on 16 vCPUs (AMD EPYC).", "optB88-vdW single point on a slab in our DFT code, with a search for lower electronic states, 2 runs (82 to 86 atoms): 44 to 55 s each on 16 vCPUs (AMD EPYC).", "RPBE single point on a slab in our DFT code, with a search for lower electronic states, 2 runs (82 to 86 atoms): 36 to 86 s each on 16 vCPUs (AMD EPYC, Intel Xeon).", "rev-vdW-DF2 force constants of an adsorbate by finite differences in our DFT code (86 atoms): 761 s on 16 vCPUs (Intel Xeon)."]}